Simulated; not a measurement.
{"formula": "Rb2UO2S2", "space_group": "C2/m", "property": "spin–orbit splittings at the band edges", "method": {"name": "r²SCAN with spin–orbit coupling", "program": "dft", "known_error": "In our tests on 11 semiconductors with no atom heavier than tellurium, r²SCAN's split-off energies were typically 5% under the measured ones (in Carrier and Wei, arXiv:cond-mat/0403409), while its gaps are usually too narrow, and its spin splittings have had only one test against measurement (Sakano et al., arXiv:1205.3005)."}, "notes": ["The bands, and so the gap, were made self-consistent with spin–orbit coupling, with no atom moved.", "The crystal has an inversion, which with time reversal keeps every level twofold, so no band's spins are split.", "Coordinates of k are in the reciprocal axes of the conventional cell.", "The remaining notes are on the crystal's structure and ground state.", "The gap in r²SCAN+rVV10 is typically 20 to 30% too narrow, by our tests.", "With spin–orbit coupling a gap in r²SCAN+rVV10 is usually too narrow, so it needn't be nearer the real one than the gap without."], "structure": {"cell": {"a": 12.857, "b": 4.084, "c": 7.525, "beta": 119.93}, "sites": [["Rb", "4i", 0.1761, 0, 0.6936], ["U", "2a", 0, 0, 0], ["O", "4i", 0.1575, 0, 0.0668], ["S", "4i", 0.456, 0, 0.7323]], "relaxed_in": "r²SCAN+rVV10", "starting_structure": "a guess, made by putting other elements into another crystal's structure, and relaxing or resizing it with learned potentials"}, "values": {"r²SCAN_gap_without_the_coupling_eV": 1.71, "r²SCAN_gap_with_the_coupling_eV": 1.36, "valence_top_at": "near k = (0.01, 0.3, −0.01)", "conduction_bottom_at": "zone-boundary point k = (0.5, 0.5, 0)", "valence_spin_splitting_meV": 0, "valence_spin_splitting_coefficient_α_eV_Å": 0, "conduction_spin_splitting_meV": 0, "conduction_spin_splitting_coefficient_α_eV_Å": 0}, "ground_state": {"method": "r²SCAN+rVV10", "program": "dft", "energy_above_hull_meV_per_atom": 0, "magnetic_order": "none"}, "notes_on_the_results": {"notes": ["Without the coupling, the conduction edge at the zone-boundary point k = (0.5, 0.5, 0) has three levels within 150 meV. With it, the second pair of levels there lies 467 meV higher than the first, and the third 836 meV higher. The closest fit to one threefold level has a split-off energy of 640 meV. That doesn't count as a value, since they may be unrelated f levels of U.", "Without the coupling, the valence edge isn't a threefold level that lies clear of the other bands, so it gets no split-off energy."]}, "run_times": {"this_property": ["r²SCAN single point, 2 runs (7 atoms): 9 s (54 k-points) and 16 s (225 k-points) on 4 vCPUs (Intel Xeon).", "r²SCAN single point with band energies, 3 runs (7 atoms, 54 k-points): from 15 s (bands at 15 k-points) to 30 s (bands at 117 k-points) on 4 vCPUs (Intel Xeon), summing to 71 s.", "r²SCAN+SOC single point with band energies (7 atoms, 54 k-points, with a search for the band edges over many further k-points): 22 s on 16 vCPUs (Intel Xeon).", "Together these used 12 vCPU-minutes."]}}